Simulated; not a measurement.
{"material": "amorphous Si₅₉C₃₀H₁₁ at 2.535 g/cm³", "nominal_atomic_percent": {"C": 30.0, "H": 11.0, "Si": 59.0}, "how_its_cells_were_made": "Learned potentials (NEPs) cooled 6 melts of about 109 atoms (starting temperature 3100 to 3700 K) at 7.1 to 120 K/ps, at the stated density. Of several coolings of each, the amorphous one of lowest energy was annealed by the learned potential PET-MAD. The amorphous ones were 3 from NEP89 and 3 from the NEP fitted to PBEsol. VASP, in r²SCAN+rVV10 without spin, then relaxed each glass's atoms at 0 K. Springs hindered gas molecules from forming while it was hot. The density is an input. So fast a quench leaves far more dangling bonds than a real film has, and the composition may really crystallise or unmix.", "cells": 6, "density": {"method": "It's an input.", "g_per_cm3": 2.54}, "pressure": {"method": "The static pressure at that density, in r²SCAN+rVV10 by our DFT code.", "known_error": "It was within 1.5 GPa of VASP's in 19 films. It depends on the quench, and isn't a prediction of a deposited film's stress.", "gpa": -0.7}, "thermal_conductivity": {"method": "Calculated by the harmonic theory of Allen and Feldman, in r²SCAN+rVV10 without spin, by our plane-wave PAW DFT code. That relaxed each cell's atoms again at its volume, to 0.003 eV/Å, and found its force constants by perturbation theory, at 500 eV and the k-point (¼, ¼, ¼). They were interpolated to 4×4×4 wavevectors, with the long-ranged forces of the Born charges. Those forces are left out in cells 1, 2, 3, 5 and 6, where the filled and empty levels at that k-point, which may be a defect's, lie within 0.5 eV, and the levels there are smeared by 0.05 eV. A mode's diffusivity sums its couplings to the others by the heat flux, and we gave that sum's delta function a Gaussian's standard deviation of 1.4 to 1.5 meV, which is four spacings of the lower half of the modes. The modes have Bose–Einstein statistics, and the structure is frozen at every temperature. Anharmonicity, the long free paths of sound waves, any electrons' heat and a film's interfaces are left out.", "known_error": "It failed its check, and can read far too low. For 17 films of silicon nitride, silicon and carbon at room temperature, it gave a median 0.7 of the measured value, and 0.4 to 1.0 for eight in ten. It told them apart no better than one constant does. Hydrogenated silicon came out at a third of the measured value, and a bulk diamond-like carbon at under a tenth. Three carbon films read 0.8 to 1.5 at room temperature, and 0.4 to 0.9 at 100 K.", "numerical_tests": "In tests on ten networks' cells, more k-points moved the value at 300 K by 1% or less, and the Born charges' forces by up to 3%. Twice the atoms raised silicon's by 11%. VASP's force constants, with our own sum, agreed within about 1% in one cell.", "cautions": ["Some of these results are doubtful; see the notes after them."], "at_300_k_w_per_m_k": 0.833, "its_standard_error_over_the_cells": 0.01, "by_cell_at_300_k_w_per_m_k": {"1": 0.844, "2": 0.807, "3": 0.844, "4": 0.862, "5": 0.797, "6": 0.843}, "thermal_diffusivity_at_300_k_mm2_per_s": 0.429, "by_temperature_w_per_m_k": {"100 K": 0.397, "150 K": 0.581, "200 K": 0.702, "250 K": 0.78, "300 K": 0.833, "400 K": 0.895, "500 K": 0.929, "600 K": 0.948}, "notes_on_the_results": {"cautions": ["In every cell, halving or doubling the Gaussian changes the value at 100 K by 12 to 17%."]}}, "minimum_thermal_conductivity": {"method": "Cahill and Pohl's formula, for comparison, with the speeds of sound from Voigt's averages of VASP's r²SCAN+rVV10 elastic constants. For those a learned potential proposed how the ions follow a strain.", "known_error": "For 17 films, the value at 300 K was a median 0.75 of the measured one, and 0.55 to 1.5 for eight in ten. It told them apart no better than one constant does.", "longitudinal_and_transverse_speeds_km_per_s": [8.63, 5.22], "at_300_k_w_per_m_k": 1.4, "at_high_temperature_w_per_m_k": 1.9}, "thermodynamics": {"method": "Our harmonic sums over the same r²SCAN+rVV10 modes of our DFT code, at constant volume.", "known_error": "They weren't checked against measurements. They leave out anharmonicity, expansion, the glass transition and the configurational entropy.", "heat_capacity_j_per_g_k": {"100 K": 0.222, "150 K": 0.395, "200 K": 0.545, "250 K": 0.668, "300 K": 0.765, "400 K": 0.901, "500 K": 0.986, "600 K": 1.04}, "vibrational_entropy_at_300_k_j_per_k_and_mole_of_atoms": 12.8, "zero_point_energy_mev_per_atom": 104.0}, "vibrations": {"method": "Our sums over the same harmonic r²SCAN+rVV10 modes and Allen–Feldman diffusivities of our DFT code, with the cells pooled. A participation ratio is 1 where all atoms share a mode's energy equally.", "known_error": "They weren't checked against measurements. In four cells of various glasses, VASP's wavenumbers agreed within about 5 cm⁻¹ (root mean square). So small a cell describes the lowest band poorly, and overstates a localised mode's participation ratio.", "columns": ["per cent of the modes", "their mean diffusivity in mm²/s", "per cent of the conductivity at 300 K", "their mean participation ratio at Γ", "per cent of the infrared intensity at Γ, by the Born charges of cell 4"], "by_wavenumber_per_cm": {"0 to 200": [12.8, 0.865, 40.1, 0.3, 1.2], "200 to 400": [29.0, 0.489, 45.0, 0.39, 2.6], "400 to 600": [21.8, 0.227, 12.4, 0.28, 5.3], "600 to 800": [19.4, 0.065, 2.0, 0.13, 49.1], "800 to 1000": [11.3, 0.046, 0.6, 0.09, 32.7], "1000 to 1200": [1.3, 0.004, 0.0, 0.03, 1.3], "1200 to 1400": [0.5, 0.002, 0.0, 0.03, 0.0], "1400 to 1600": [0.3, 0.002, 0.0, 0.03, 0.0], "1600 to 1800": [0.1, 0.0, 0.0, 0.01, 0.0], "1800 to 2000": [0.2, 0.001, 0.0, 0.01, 2.9], "2000 to 2200": [1.8, 0.001, 0.0, 0.01, 4.4], "2200 to 2400": [0.2, 0.0, 0.0, 0.01, 0.4], "2800 to 3000": [0.9, 0.001, 0.0, 0.01, 0.0], "3000 to 3200": [0.5, 0.0, 0.0, 0.01, 0.1]}}, "run_times": ["r²SCAN+rVV10 relaxation, perturbation theory and Allen–Feldman sums in our DFT code, 5 runs (107 to 110 atoms): 629 to 689 s each on 16 vCPUs (AMD EPYC).", "r²SCAN+rVV10 relaxation, perturbation theory with a field and Allen–Feldman sums in our DFT code (107 atoms): 777 s on 16 vCPUs (AMD EPYC)."]}